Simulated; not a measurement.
{"formula": "Ba3Hf2S7", "space_group": "I4/mmm", "property": "effective masses", "method": {"name": "r²SCAN+rVV10 without spin–orbit coupling or phonons, as the bare bands' conductivity masses, averaged over each edge's carriers at 300 K", "program": "The DFT code and BoltzTraP2 26.3.1", "known_error": "In our tests against HSE06 with spin–orbit coupling, r²SCAN's mean masses were 8% off for the electrons of 12 semiconductors and 13% off for the holes of nine, which were mostly too light."}, "notes": ["A carrier's mass is the harmonic mean over directions.", "The distance to the next band is the least at one k-point, among the states within 0.1 eV of the edge.", "Values are capped at 50 mₑ. A heavier mass is only rough, and the interpolation's noise can make it far too light.", "Coordinates of k are in the reciprocal axes of the conventional cell."], "caution": "The crystal's structure or ground state is in some doubt; see the notes after the results.", "structure": {"cell": {"a": 4.954, "c": 25.551}, "sites": [["Ba", "2a", 0, 0, 0], ["Ba", "4e", 0, 0, 0.1814], ["Hf", "4e", 0, 0, 0.4002], ["S", "2b", 0, 0, 0.5], ["S", "4e", 0, 0, 0.3024], ["S", "8g", 0, 0.5, 0.0958]], "relaxed_in": "r²SCAN+rVV10", "starting_structure": "a calculated one from the Alexandria database"}, "values": {"electron_mass_mₑ": 0.29, "electron_masses_by_direction_mₑ": {"in the ab plane": 0.19, "along c": "over 50"}, "electron_density_of_states_mass_mₑ": 0.7, "effective_density_of_conduction_states_at_300_K_per_cm3": 1.5e+19, "conduction_bottom_at": "Γ", "distance_to_the_next_conduction_band_eV": 0.08, "hole_mass_mₑ": 1.1, "hole_masses_by_direction_mₑ": {"in the ab plane": 1.6, "along c": 0.73}, "hole_density_of_states_mass_mₑ": 1.9, "effective_density_of_valence_states_at_300_K_per_cm3": 6.7e+19, "valence_top_at": "zone-boundary point k = (0.5, 0.5, 0)", "distance_to_the_next_valence_band_eV": 0.03}, "ground_state": {"method": "r²SCAN+rVV10", "program": "dft", "energy_above_hull_meV_per_atom": 5, "magnetic_order": "none"}, "notes_on_the_results": {"notes": ["Electrons, whose edge lies at Γ: 0.19 mₑ in the ab plane and 380 along c, with a harmonic mean of 0.29. Their density-of-states mass, with all bands and valleys, is 0.70 mₑ. At the edge's own wavevector, the next band lies 0.09 eV higher. Among the states within 0.1 eV of the edge, that vertical distance falls to about 0.08 eV.", "The remaining notes are on the crystal's structure and ground state.", "At its size, the gap in r²SCAN+rVV10 is typically 20 to 40% too narrow, by our tests, and can be under half the real one."]}, "run_times": {"this_property": ["r²SCAN+rVV10 single point with band energies (12 atoms, 49 k-points, bands at 30 k-points): 16 s on 4 vCPUs (AMD EPYC).", "r²SCAN+rVV10 single point with band energies, 5 runs (12 atoms, 49 k-points): from 15 s (bands at 177 k-points) to 28 s (bands at 320 k-points) on 16 vCPUs (AMD EPYC), summing to 1.8 min.", "BoltzTraP2, band interpolation and Boltzmann transport (12 atoms, 6 bands, 607 irreducible k-points): 13 s on 4 vCPUs (AMD EPYC).", "Together these used 31 vCPU-minutes."]}}